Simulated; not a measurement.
{"formula": "NiIrGa", "space_group": "C2/m", "property": "magnetic ground state among collinear orders", "method": {"name": "r²SCAN", "program": "dft", "known_error": "On metals of V to Ni other than oxides and halides in our tests, it told rightly whether a magnet has a net moment or is an antiferromagnet in 82 of 96, made strong magnets' net moments 14% too large on average, and gave moments to 13 of 22 that have no magnetic order. Its competing phases and elements may have used any of our builds. Put on one zero, their energies agreed within 0.13 meV per atom in nine of ten, but about one magnetic run in fifty ended in another state."}, "notes": ["The moments are spins alone, and a site's is that within a sphere whose radius is about 0.4 of its atom's shortest bond.", "A label such as Ni1 counts that element's sites, in the structure's order.", "The values with spin–orbit coupling rest on a further run, with no atom moved and the spins started along c. All the others leave it out.", "Moments that are too large can reverse the polarisation's sign, as they do in iron.", "In our tests r²SCAN made most magnetic metals' net moments too large, a few by over half. A weak moment can be several times too large, and even a large one may not be real."], "caution": "Some of these results are doubtful; see the notes after them.", "structure": {"cell": {"a": 7.896, "b": 3.875, "c": 5.157, "beta": 101.46}, "sites": [["Ni", "2a", 0, 0, 0], ["Ni", "2c", 0, 0, 0.5], ["Ir", "4i", 0.3314, 0, 0.1779], ["Ga", "4i", 0.3413, 0, 0.6764]], "relaxed_in": "r²SCAN", "starting_structure": "a calculated one from the Alexandria database"}, "values": {"magnetic_order": "ferromagnetic", "kind_of_order_is_decided_in_this_method": true, "net_moment_μB_per_formula_unit": 0.59, "magnetisation_T": 0.18, "site_moments_μB": {"Ni1": 0.74, "Ni2": 0.28, "Ir": 0.13}, "spin_polarisation_at_fermi_level_percent": -23, "with_spin_orbit": {"sizes_of_spin_moments_μB": {"Ni": {"from": 0.26, "to": 0.7}}, "net_spin_moment_μB_per_formula_unit": 0.55}, "without_it_on_the_same_k_points": {"sizes_of_spin_moments_μB": {"Ni": {"from": 0.26, "to": 0.75}}, "net_spin_moment_μB_per_formula_unit": 0.58}, "list_of_orders": [{"order": "parallel spins", "energy_meV_per_magnetic_atom": 0}, {"order": "spins opposed in none of the Ni1–Ni1 pairs at 3.88 Å, none at 4.40 Å and all at 5.16 Å (0.7 μB on only half of the Ni)", "energy_meV_per_magnetic_atom": 27}, {"order": "spins opposed in half of the Ni1–Ni1 pairs at 3.88 Å, 1/4 at 4.40 Å and none at 5.16 Å", "energy_meV_per_magnetic_atom": 33}, {"order": "spins opposed in all of the Ni1–Ni1 pairs at 3.88 Å, half at 4.40 Å and none at 5.16 Å (0.6 μB on only half of the Ni)", "energy_meV_per_magnetic_atom": 35}]}, "ground_state": {"method": "r²SCAN", "program": "dft", "energy_above_hull_meV_per_atom": 17}, "notes_on_the_results": {"notes": ["By their coarse meshes of k-points, the list's energies can be several meV off.", "The polarisation is averaged over about 0.1 eV, and is negative since it favours the minority spin.", "This is the lowest state found from 11 collinear starts. The list's distances and energies, per magnetic atom, are from rougher runs with fewer k-points, on the structure relaxed from parallel spins. With the two compared states relaxed and with the full k-points, the best other state lies 27 meV per magnetic atom higher. The list leaves out further states, from +48 up. The atoms that count as magnetic here are half of the Ni."]}}